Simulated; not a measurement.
{"subject": "A step of wet etching: the Si–O bond of Si(OH)₂–O in the ring Si(OH)₂O(Si(OH)₂O)₂, attacked in water by HF with H₃O⁺, with 3 further water molecules", "context": "The cluster is a free molecule that stands for one site of strained SiO₂, with no lattice to hold it. The etchant is met in acidified HF. Clusters and etchants are crossed systematically, so this needn't be a workable etch, and one step's rate isn't a film's etch rate.", "cluster_smiles": "O[Si]1(O)O[Si](O)(O)[O:2][Si:1](O)(O)O1", "etchant_smiles": "[FH:3].[OH3+]", "numbered_atoms": "1 is the centre, 2 leaves it, and 3 or an atom like it attacks. Protons on N, O, S and halogens are free to move, so the names are of the starting forms.", "total_charge": 1, "method": {"search": "A learned potential (OrbMol-v2), with a correction for the solvent that we fitted to DFT, searched at random for the complexes, intermediates and saddles, with protons passing directly or by way of the other molecules. It kept only paths on which the named etchant breaks the named bond, though a water may bind the centre too, and which leave the cluster's other bonds whole. So an attack by another of the molecules, on another bond or on a capping group may be faster. Most of that search ran on a quicker network that we taught to copy the potential, which then refined the lowest. All structures are closed shells, so no path by way of radicals, or of the solid's own electrons and holes, was searched.", "structures_and_vibrations": "B3LYP-D4 in PySCF, in a C-PCM continuum of water with SMD's radii (but at least 2 Å for metals), then converged the lowest candidates, followed each saddle downhill to both its ends by relaxations in short steps, and gave the vibrations, by differences of its forces. Its basis is def2-SVP on H to F, and def2-TZVP on heavier atoms without the main groups' f functions, with diffuse functions on N, chalcogens and halogens. Every structure, vibration and energy here is from DFT or beyond. ", "energies": "Final energies are single points by PySCF, in the def2-TZVPD basis with density fitting, in SMD's continuum of water at 25 °C, with SMD18's radii for Br and I and at least 2 Å for each metal. Elements past Kr have def2's scalar-relativistic core potentials, and there is no other relativity, no spin–orbit coupling and no counterpoise correction. The second continuum is C-PCM, with 1.2 times the van der Waals radii (1.32 Å for H, and at least 2.4 Å for metals) and no surface tensions. The values in a vacuum are on the same structures. There most ions with two or more negative charges don't bind their last electrons, which only the basis holds in. CCSD(T) is a composite estimate of its basis limit in a vacuum, with ωB97M-V's solvation energy added: Hartree–Fock in quadruple zeta, MP2's correlation extrapolated from triple and quadruple zeta (both by PySCF), and Psi4's DLPNO-CCSD(T) less its local MP2 in triple zeta, with its normal cut-offs, but for a tight one on pairs and looser ones on triples. The bases are jun-cc-pV(n+d)Z for H, B to F and Al to Cl, cc-pwCVnZ for the d block, and aug-cc-pwCVnZ less its highest diffuse shell for the heavier p block, with core potentials from Cu on. The d block's outer cores and the heavier p block's d shells are correlated, and other cores are frozen. On 14 small reactions of ours, the local approximation was 0.014 eV (0.6% of their mean size) from canonical CCSD(T) on average, and at most 0.04 eV (3%), and bound every complex a little too weakly.", "charges_and_bond_orders": "Charges, Wiberg's bond orders (both in intrinsic atomic orbitals) and frontier levels are ωB97M-V's in SMD. Atoms are numbered by their lines in that point's own structure, and angles are in degrees.", "free_energies": "A free energy adds to each method's energy the zero-point and thermal terms of a rigid rotor and harmonic oscillator, with Grimme's free-rotor entropy for soft modes, at 1 mol/L. Each state is the lowest arrangement that was found for it, with no symmetry number or entropy of conformers, so values are for one bond. Changes of conformer and of hydrogen bonds, the moves of protons away from an intermediate's centre or within the reactants' and products' complexes, and a metal's uptake of water are all taken to be fast.", "barriers_and_rates": "The barrier is the largest rise in free energy along the path, from the separate reactants, their complex, or any intermediate that is reached before that rise's top. B3LYP-D4, with estimated thermal terms, judges which minima off the path are so reached. But where such a minimum seemed deep enough to raise the barrier, and its way in lay within about 30 kJ/mol of that top, ωB97M-V at 25 °C settles it for all methods. Every method's barrier is along the path that is lowest by ωB97M-V, which needn't be its own lowest. Rates are Eyring's, with no tunnelling or recrossing. The continuum is that of pure water at 25 °C at every temperature, which is a rough stand-in for a hot or concentrated bath, and its own entropy is counted in the energy. Bringing molecules together costs a gas's entropy here, so a barrier from the separate reactants probably grows too fast with temperature, by roughly 15 kJ/mol in 100 K, and these rates give no reliable activation energy."}, "known_errors": "These calculations missed their check against measurements, in every method. On 31 measured rates of molecules in water, ωB97M-V's barriers are 13 kJ/mol (17%) off on average, which is over a hundredfold in rate. It orders 49 of 53 clearly different pairs of molecules' rates rightly, but its differences are about as far off as the measured ones are large. Against 19 etch rates of Si, Ge and their compounds, each taken as one site's barrier, it's 27 kJ/mol (30%) off, and orders only 16 of 21 clear pairs rightly, so it doesn't predict selectivities. Its 22 activation energies are 30 kJ/mol (51%) too low on average. No molecule tested an oxidation, fluoride's attack on Si, or any bond of Si or Ge but Si–O, and nothing tested HfO₂, ZrO₂, a low-k film or any III–V compound but AlN. For Si–O bonds, ωB97M-V's barriers are 13 kJ/mol (19%) too high on average for four methylsiloxanes with H₃O⁺ and OH⁻, but 30 (30%) too low against six etch rates of silica. In our own tests, three new searches in place of the one, with an earlier and less thorough way of following them up, moved 102 barriers by 4 kJ/mol (6%) on average, 13 of them by over 10, and by at most 26. Converging and vibrating the structures again in a triple-zeta basis on every atom moved 21 smaller cases' barriers by 1.2 kJ/mol (1.4%) on average, and by at most 4. The forces leave out the grid's response. Adding it, on a finer grid, moved 34 structures' free energies by 0.3 kJ/mol on average (0.4% of a typical barrier), and by at most 3.", "separate_reactants": {"about": "The zero of every level is the cluster alone at 1 mol/L, and the etchant together with its waters at 1 mol/L, each in the continuum. That leaves out the coming together of HF and H₃O⁺ from a dilute bath, whose free energy is +21 kJ/mol by ωB97M-V at 1 mol/L, from three waters round each.", "cluster": {"centre": "Si9", "centre's_charge": 1.97, "centre's_neighbours": [{"atoms": "Si9–O8", "group": "O(Si), which leaves", "length_ang": 1.641, "bond_order": 0.7, "charge": -1.02, "hydrogen_bonds_accepted": 0}, {"atoms": "Si9–O10", "group": "OH", "length_ang": 1.623, "bond_order": 0.78, "charge": -0.9, "hydrogen_bonds_accepted": 0, "angle_from_the_leaving_atom": 112}, {"atoms": "Si9–O11", "group": "OH", "length_ang": 1.623, "bond_order": 0.77, "charge": -0.9, "hydrogen_bonds_accepted": 0, "angle_from_the_leaving_atom": 112}, {"atoms": "Si9–O12", "group": "O(Si)", "length_ang": 1.641, "bond_order": 0.7, "charge": -1.03, "hydrogen_bonds_accepted": 0, "angle_from_the_leaving_atom": 105}], "highest_filled_eV": -11.566, "lowest_empty_eV": 0.391}, "etchant_with_its_waters": {"molecules": "HF + H₃O⁺ + 3 H₂O", "highest_filled_eV": -12.274, "imaginary_modes_counted_as_real_per_cm": ["30i"]}}, "mechanism": "associative: the centre takes a new group, and the bond breaks afterwards", "lowest_path_found": [{"point": "the reactants' complex", "molecules": "Si₃H₆O₉ + HF + H₃O⁺ + 3 H₂O", "free_energy_at_25_C_kJ_per_mol": {"ωB97M-V": 15.4, "PBE0-D3(BJ)": 11.2, "r²SCAN-D4": 14.9, "LC-ωPBE-D3(BJ)": 19.2, "ωB97M-V in C-PCM": 13.8}, "energy_without_thermal_terms_by_ωB97M-V_kJ_per_mol": -64.6, "centre": "Si9", "centre's_charge": 1.96, "centre's_neighbours": [{"atoms": "Si9–O8", "group": "O(Si), which leaves", "length_ang": 1.641, "bond_order": 0.69, "charge": -1.02, "hydrogen_bonds_accepted": 0}, {"atoms": "Si9–O10", "group": "OH", "length_ang": 1.629, "bond_order": 0.75, "charge": -0.87, "hydrogen_bonds_accepted": 1, "angle_from_the_leaving_atom": 111}, {"atoms": "Si9–O11", "group": "OH", "length_ang": 1.62, "bond_order": 0.79, "charge": -0.91, "hydrogen_bonds_accepted": 0, "angle_from_the_leaving_atom": 111}, {"atoms": "Si9–O12", "group": "O(Si)", "length_ang": 1.637, "bond_order": 0.7, "charge": -1.02, "hydrogen_bonds_accepted": 0, "angle_from_the_leaving_atom": 105}]}, {"point": "saddle 1", "what": "Between the two ends of its descents, Si9–F13 forms and H24 moves from F13 to O15.", "unstable_mode_per_cm": "190i", "that_mode_mostly_changes": ["Si9–F13", "F13–H24", "O15–H24"], "free_energy_at_25_C_kJ_per_mol": {"ωB97M-V": 49.1, "PBE0-D3(BJ)": 49.9, "r²SCAN-D4": 45.0, "LC-ωPBE-D3(BJ)": 53.5, "ωB97M-V in C-PCM": 50.8}, "energy_without_thermal_terms_by_ωB97M-V_kJ_per_mol": -32.2, "centre": "Si9", "centre's_charge": 1.93, "centre's_neighbours": [{"atoms": "Si9–O8", "group": "O(Si), which leaves", "length_ang": 1.68, "bond_order": 0.63, "charge": -1.03, "hydrogen_bonds_accepted": 0}, {"atoms": "Si9–O10", "group": "OH", "length_ang": 1.635, "bond_order": 0.77, "charge": -0.9, "hydrogen_bonds_accepted": 0, "angle_from_the_leaving_atom": 98}, {"atoms": "Si9–O11", "group": "OH", "length_ang": 1.664, "bond_order": 0.69, "charge": -0.86, "hydrogen_bonds_accepted": 1, "angle_from_the_leaving_atom": 97}, {"atoms": "Si9–O12", "group": "O(Si)", "length_ang": 1.647, "bond_order": 0.68, "charge": -1.02, "hydrogen_bonds_accepted": 0, "angle_from_the_leaving_atom": 101}, {"atoms": "Si9–F13", "group": "F", "length_ang": 2.168, "bond_order": 0.22, "charge": -0.6, "hydrogen_bonds_accepted": 1, "angle_from_the_leaving_atom": 177}], "other_changing_bonds": [{"atoms": "F13–H24", "length_ang": 1.238, "bond_order": 0.32}, {"atoms": "O15–H24", "length_ang": 1.124, "bond_order": 0.5}]}, {"point": "intermediate 1", "what": "an adduct", "molecules": "Si₃H₆O₉F⁻ + 2 H₃O⁺ + 2 H₂O", "free_energy_at_25_C_kJ_per_mol": {"ωB97M-V": 34.6, "PBE0-D3(BJ)": 33.5, "r²SCAN-D4": 29.0, "LC-ωPBE-D3(BJ)": 37.3, "ωB97M-V in C-PCM": 33.4}, "energy_without_thermal_terms_by_ωB97M-V_kJ_per_mol": -56.5, "centre": "Si9", "centre's_charge": 1.93, "centre's_neighbours": [{"atoms": "Si9–O8", "group": "O(Si), which leaves", "length_ang": 1.677, "bond_order": 0.64, "charge": -1.02, "hydrogen_bonds_accepted": 0}, {"atoms": "Si9–O10", "group": "OH", "length_ang": 1.699, "bond_order": 0.65, "charge": -0.85, "hydrogen_bonds_accepted": 1, "angle_from_the_leaving_atom": 116}, {"atoms": "Si9–O11", "group": "OH", "length_ang": 1.698, "bond_order": 0.65, "charge": -0.84, "hydrogen_bonds_accepted": 1, "angle_from_the_leaving_atom": 117}, {"atoms": "Si9–O12", "group": "O(Si)", "length_ang": 1.739, "bond_order": 0.54, "charge": -1.04, "hydrogen_bonds_accepted": 0, "angle_from_the_leaving_atom": 95}, {"atoms": "Si9–F13", "group": "F", "length_ang": 1.71, "bond_order": 0.51, "charge": -0.65, "hydrogen_bonds_accepted": 0, "angle_from_the_leaving_atom": 91}]}, {"point": "saddle 2", "what": "Between the two ends of its descents, H24 moves from O16 to O8.", "unstable_mode_per_cm": "499i", "that_mode_mostly_changes": ["O8–H24", "O16–H24"], "free_energy_at_25_C_kJ_per_mol": {"ωB97M-V": 34.3, "PBE0-D3(BJ)": 35.6, "r²SCAN-D4": 29.7, "LC-ωPBE-D3(BJ)": 37.8, "ωB97M-V in C-PCM": 39.8}, "energy_without_thermal_terms_by_ωB97M-V_kJ_per_mol": -45.1, "note": "By ωB97M-V, with the thermal terms, it lies under a neighbouring minimum, and so is no barrier from that side.", "centre": "Si9", "centre's_charge": 1.94, "centre's_neighbours": [{"atoms": "Si9–O8", "group": "O(Si), which leaves", "length_ang": 1.873, "bond_order": 0.41, "charge": -0.93, "hydrogen_bonds_accepted": 1}, {"atoms": "Si9–O10", "group": "OH", "length_ang": 1.687, "bond_order": 0.65, "charge": -0.85, "hydrogen_bonds_accepted": 1, "angle_from_the_leaving_atom": 85}, {"atoms": "Si9–O11", "group": "OH", "length_ang": 1.661, "bond_order": 0.73, "charge": -0.91, "hydrogen_bonds_accepted": 0, "angle_from_the_leaving_atom": 86}, {"atoms": "Si9–O12", "group": "O(Si)", "length_ang": 1.656, "bond_order": 0.67, "charge": -1.02, "hydrogen_bonds_accepted": 0, "angle_from_the_leaving_atom": 93}, {"atoms": "Si9–F13", "group": "F", "length_ang": 1.7, "bond_order": 0.52, "charge": -0.64, "hydrogen_bonds_accepted": 0, "angle_from_the_leaving_atom": 174}], "other_changing_bonds": [{"atoms": "O8–H24", "length_ang": 1.241, "bond_order": 0.38}, {"atoms": "O16–H24", "length_ang": 1.179, "bond_order": 0.45}]}, {"point": "intermediate 2", "what": "an adduct", "molecules": "Si₃H₇O₉F + H₃O⁺ + 3 H₂O", "free_energy_at_25_C_kJ_per_mol": {"ωB97M-V": 34.0, "PBE0-D3(BJ)": 39.5, "r²SCAN-D4": 34.7, "LC-ωPBE-D3(BJ)": 42.9, "ωB97M-V in C-PCM": 35.7}, "energy_without_thermal_terms_by_ωB97M-V_kJ_per_mol": -53.3, "centre": "Si9", "centre's_charge": 1.96, "centre's_neighbours": [{"atoms": "Si9–O8", "group": "OH(Si), which leaves", "length_ang": 2.048, "bond_order": 0.3, "charge": -0.86, "hydrogen_bonds_accepted": 0}, {"atoms": "Si9–O10", "group": "OH", "length_ang": 1.669, "bond_order": 0.68, "charge": -0.85, "hydrogen_bonds_accepted": 1, "angle_from_the_leaving_atom": 82}, {"atoms": "Si9–O11", "group": "OH", "length_ang": 1.647, "bond_order": 0.75, "charge": -0.91, "hydrogen_bonds_accepted": 0, "angle_from_the_leaving_atom": 83}, {"atoms": "Si9–O12", "group": "O(Si)", "length_ang": 1.637, "bond_order": 0.69, "charge": -1.02, "hydrogen_bonds_accepted": 0, "angle_from_the_leaving_atom": 89}, {"atoms": "Si9–F13", "group": "F", "length_ang": 1.668, "bond_order": 0.55, "charge": -0.63, "hydrogen_bonds_accepted": 0, "angle_from_the_leaving_atom": 175}]}, {"point": "saddle 3", "what": "Between the two ends of its descents, Si9–O8 breaks.", "unstable_mode_per_cm": "107i", "that_mode_mostly_changes": ["O8–Si9"], "free_energy_at_25_C_kJ_per_mol": {"ωB97M-V": 34.9, "PBE0-D3(BJ)": 41.5, "r²SCAN-D4": 36.8, "LC-ωPBE-D3(BJ)": 43.9, "ωB97M-V in C-PCM": 34.3}, "energy_without_thermal_terms_by_ωB97M-V_kJ_per_mol": -44.2, "centre": "Si9", "centre's_charge": 1.96, "centre's_neighbours": [{"atoms": "Si9–O8", "group": "OH(Si), which leaves", "length_ang": 2.2, "bond_order": 0.23, "charge": -0.87, "hydrogen_bonds_accepted": 0}, {"atoms": "Si9–O10", "group": "OH", "length_ang": 1.654, "bond_order": 0.71, "charge": -0.87, "hydrogen_bonds_accepted": 1, "angle_from_the_leaving_atom": 81}, {"atoms": "Si9–O11", "group": "OH", "length_ang": 1.635, "bond_order": 0.77, "charge": -0.9, "hydrogen_bonds_accepted": 0, "angle_from_the_leaving_atom": 81}, {"atoms": "Si9–O12", "group": "O(Si)", "length_ang": 1.627, "bond_order": 0.7, "charge": -1.01, "hydrogen_bonds_accepted": 0, "angle_from_the_leaving_atom": 86}, {"atoms": "Si9–F13", "group": "F", "length_ang": 1.668, "bond_order": 0.55, "charge": -0.6, "hydrogen_bonds_accepted": 1, "angle_from_the_leaving_atom": 177}], "other_imaginary_modes_counted_as_real_per_cm": ["44i"]}, {"point": "the products' complex", "molecules": "Si₃H₇O₉F + H₃O⁺ + 3 H₂O", "free_energy_at_25_C_kJ_per_mol": {"ωB97M-V": -1.7, "PBE0-D3(BJ)": -4.5, "r²SCAN-D4": -5.5, "LC-ωPBE-D3(BJ)": 6.1, "ωB97M-V in C-PCM": -2.9}, "energy_without_thermal_terms_by_ωB97M-V_kJ_per_mol": -84.7, "centre": "Si9", "centre's_charge": 2.01, "centre's_neighbours": [{"atoms": "Si9–O8", "group": "OH(Si), which leaves", "length_ang": 3.507, "bond_order": 0, "charge": -0.9, "hydrogen_bonds_accepted": 1}, {"atoms": "Si9–O10", "group": "OH", "length_ang": 1.618, "bond_order": 0.79, "charge": -0.92, "hydrogen_bonds_accepted": 0}, {"atoms": "Si9–O11", "group": "OH", "length_ang": 1.625, "bond_order": 0.76, "charge": -0.9, "hydrogen_bonds_accepted": 1}, {"atoms": "Si9–O12", "group": "O(Si)", "length_ang": 1.616, "bond_order": 0.73, "charge": -1.02, "hydrogen_bonds_accepted": 0}, {"atoms": "Si9–F13", "group": "F", "length_ang": 1.603, "bond_order": 0.63, "charge": -0.58, "hydrogen_bonds_accepted": 0}]}], "barrier": {"at_25_C_kJ_per_mol": {"ωB97M-V": 49.1, "PBE0-D3(BJ)": 49.9, "r²SCAN-D4": 45.0, "LC-ωPBE-D3(BJ)": 53.5, "ωB97M-V in C-PCM": 50.8}, "range_over_the_methods_kJ_per_mol": 8.5, "that_range_as_percent_of_ωB97M-V's_barrier": 17, "by_ωB97M-V_it_runs": "from the separate reactants to saddle 1", "its_parts_by_ωB97M-V_kJ_per_mol": {"energy_in_a_vacuum": -91.8, "the_continuum": 59.6, "zero_point_energy": 18.4, "thermal_enthalpy": -4.9, "minus_T_times_entropy": 67.8}, "the_same_rise_by_the_structures'_B3LYP-D4_kJ_per_mol": 42.1}, "rates": [{"celsius": 25, "barrier_by_ωB97M-V_kJ_per_mol": 49.1, "log10_of_the_rate_per_second_with_1_mol_per_L_of_etchant_with_its_parts_together": {"ωB97M-V": 4.2, "PBE0-D3(BJ)": 4.1, "r²SCAN-D4": 4.9, "LC-ωPBE-D3(BJ)": 3.4, "ωB97M-V in C-PCM": 3.9}}, {"celsius": 80, "barrier_by_ωB97M-V_kJ_per_mol": 61.7, "log10_of_the_rate_per_second_with_1_mol_per_L_of_etchant_with_its_parts_together": {"ωB97M-V": 3.7, "PBE0-D3(BJ)": 3.6, "r²SCAN-D4": 4.3, "LC-ωPBE-D3(BJ)": 3.1, "ωB97M-V in C-PCM": 3.5}}], "net_reaction": {"about": "That bond's reaction with the neutral reagent, between separate molecules in the continuum with no explicit water, each at 1 mol/L but for water, which is pure. Against eight measured equilibria, ωB97M-V's net reactions are 28 kJ/mol (109%) too favourable for the four in which HF replaces a borate's OH, and 6 (47%) off on average for the rest. Against the NBS tables (Wagman et al., J. Phys. Chem. Ref. Data 11, Suppl. 2, 1982), ωB97M-V in SMD hydrates a lone HF 14 kJ/mol (43%) too weakly, and a water 4 kJ/mol (16%) too strongly, which by itself makes the side with HF too high.", "smiles": "F + O[Si]1(O)O[Si](O)(O)O[Si](O)(O)O1 >> O[Si](O)(O)O[Si](O)(O)O[Si](O)(O)F", "free_energy_at_25_C_kJ_per_mol": {"ωB97M-V": -16.0, "PBE0-D3(BJ)": -17.2, "r²SCAN-D4": -23.5, "LC-ωPBE-D3(BJ)": -12.3, "CCSD(T)": -16.3, "ωB97M-V in C-PCM": -15.2}, "energy_without_thermal_terms_by_ωB97M-V_kJ_per_mol": -52.6}, "other_saddles_or_held_points": {"about": "These are the structures' own B3LYP-D4 energies, with no thermal terms, above the reactants' complex. None is on the paths above.", "list": [{"between": ["intermediate 1", "an adduct"], "is_a_saddle": true, "energy_kJ_per_mol": 27.6, "changing_bonds_ang": ["O–H 1.16", "O–H 1.27"]}, {"between": ["the products' complex", "intermediate 1"], "is_a_saddle": true, "energy_kJ_per_mol": 28.4, "changing_bonds_ang": ["O–Si 1.88", "O–H 1.25", "O–H 1.18"]}, {"between": ["the reactants' complex", "an adduct"], "is_a_saddle": true, "energy_kJ_per_mol": 58.4, "changing_bonds_ang": ["Si–F 2.13", "O–H 1.43", "F–H 1.34", "O–H 1.06", "O–H 1.07", "O–H 1.05", "O–H 1.47"]}]}, "starts_in_the_search": 10889, "series": ["Rings of O and Si(OH)₂, in which what changes is the ring's size", "Si(OH)₂–O in the ring Si(OH)₂O(Si(OH)₂O)₂ with each etchant"], "structures_ang": {"the separate cluster": ["O -1.365 0.629 2.575", "Si -0.656 -0.377 1.513", "O -0.654 -1.864 2.163", "O 0.905 0.008 1.212", "Si 1.761 0.361 -0.142", "O 2.488 1.808 -0.048", "O 3.003 -0.659 -0.368", "O 0.673 0.294 -1.368", "Si -0.931 -0.030 -1.479", "O -1.759 1.186 -2.164", "O -1.233 -1.283 -2.465", "O -1.417 -0.318 0.061", "H -1.578 1.537 2.313", "H -1.453 -2.209 2.589", "H 1.957 2.606 0.093", "H 2.837 -1.610 -0.444", "H -1.753 2.063 -1.753", "H -0.822 -2.143 -2.287"], "the reactants' complex": ["O -0.052 -2.766 0.703", "Si -0.605 -1.560 -0.206", "O -1.743 -2.113 -1.244", "O 0.613 -0.810 -1.012", "Si 0.942 0.759 -1.330", "O 1.034 1.112 -2.902", "O 2.403 1.036 -0.641", "O -0.239 1.622 -0.594", "Si -1.467 1.239 0.426", "O -1.260 1.922 1.890", "O -2.894 1.693 -0.191", "O -1.363 -0.380 0.641", "F -1.421 1.014 -4.050", "O 2.768 0.199 1.855", "O 2.369 -2.390 1.864", "O -3.009 0.035 -2.472", "O 1.037 1.293 3.326", "H 0.825 -2.669 1.156", "H -1.566 -2.894 -1.792", "H 0.194 1.117 -3.414", "H 2.921 1.824 -0.870", "H -1.506 2.847 2.045", "H -3.134 1.251 -1.036", "H -2.082 0.598 -3.414", "H 2.623 -0.803 1.850", "H 2.673 0.534 0.915", "H 2.027 0.640 2.448", "H 2.418 -2.741 2.770", "H 3.063 -2.860 1.371", "H -3.874 -0.142 -2.878", "H -2.677 -0.832 -2.133", "H 0.199 1.513 2.858", "H 0.781 0.712 4.061"], "saddle 1": ["O -0.283 -1.347 -2.923", "Si -0.091 -0.335 -1.665", "O 1.510 -0.135 -1.439", "O -0.744 1.140 -1.951", "Si -1.791 2.040 -1.062", "O -3.032 2.557 -1.972", "O -1.058 3.380 -0.456", "O -2.204 1.152 0.221", "Si -1.640 -0.262 0.932", "O -3.086 -0.917 1.328", "O -0.707 0.467 2.101", "O -0.811 -0.926 -0.328", "F -0.906 -2.025 1.958", "O 0.588 2.655 1.515", "O 0.522 -3.504 0.796", "O 2.524 1.898 0.117", "O 2.613 -2.317 -0.286", "H -1.171 -1.659 -3.157", "H 2.001 -0.918 -1.077", "H -3.504 1.935 -2.547", "H -0.799 4.112 -1.038", "H -3.032 -1.763 1.796", "H -0.239 -0.147 2.688", "H -0.144 -2.784 1.345", "H 0.102 1.822 1.829", "H 1.430 2.329 0.966", "H -0.016 3.088 0.844", "H 0.840 -4.184 1.414", "H 1.333 -3.042 0.411", "H 2.193 1.170 -0.465", "H 3.251 1.514 0.634", "H 3.286 -2.076 0.374", "H 3.064 -2.919 -0.902"], "intermediate 1": ["O 2.244 1.981 0.140", "Si 1.050 1.231 -0.696", "O 0.851 1.835 -2.212", "O 1.352 -0.369 -0.889", "Si 0.487 -1.635 -0.317", "O -0.090 -2.567 -1.533", "O 1.525 -2.461 0.643", "O -0.797 -1.074 0.478", "Si -1.478 0.386 0.943", "O -2.613 1.055 -0.131", "O -0.967 1.027 2.430", "O -0.272 1.381 0.180", "F -2.747 -0.425 1.752", "O 2.492 -1.030 2.861", "O 1.562 1.313 2.715", "O -1.773 -1.221 -3.317", "O -1.846 1.184 -2.576", "H 3.164 1.985 -0.169", "H 1.034 2.772 -2.387", "H 0.511 -3.149 -2.024", "H 1.307 -3.363 0.928", "H -3.520 0.731 -0.018", "H -1.443 0.694 3.206", "H -2.182 1.192 -1.600", "H 2.197 -1.486 3.665", "H 1.938 0.339 2.790", "H 2.174 -1.582 2.110", "H 1.911 1.689 1.863", "H 0.535 1.244 2.634", "H -1.217 -1.757 -2.705", "H -1.821 0.180 -2.886", "H -2.655 -1.624 -3.291", "H -0.914 1.521 -2.587"], "saddle 2": ["O -1.019 -0.001 -3.089", "Si 0.456 -0.635 -2.743", "O 1.201 -1.225 -4.059", "O 1.268 0.600 -2.043", "Si 1.472 0.965 -0.460", "O 3.009 1.347 -0.097", "O 0.628 2.290 -0.050", "O 0.952 -0.363 0.367", "Si 0.476 -2.129 -0.036", "O -0.906 -1.814 0.879", "O 1.928 -2.562 0.646", "O 0.385 -1.829 -1.662", "F -0.001 -3.749 -0.243", "O -1.015 1.698 3.012", "O -2.216 0.357 1.085", "O 0.931 -0.083 2.770", "O -1.891 1.712 -1.086", "H -1.674 -0.531 -3.570", "H 1.229 -0.703 -4.876", "H 3.701 0.674 -0.178", "H -0.305 2.296 -0.363", "H -1.493 -2.579 0.985", "H 2.061 -3.520 0.691", "H 0.963 -0.219 1.600", "H -1.496 1.775 3.853", "H -1.731 1.148 -1.879", "H -0.756 2.604 2.771", "H -1.668 -0.511 0.996", "H -1.800 0.908 1.818", "H -2.134 0.882 0.213", "H 1.790 0.234 3.098", "H -2.592 2.338 -1.324", "H 0.250 0.625 2.973"], "intermediate 2": ["O -1.036 -0.084 -3.142", "Si 0.465 -0.561 -2.702", "O 1.266 -0.973 -4.047", "O 1.234 0.645 -1.896", "Si 1.330 1.045 -0.320", "O 2.789 1.569 0.145", "O 0.316 2.262 0.048", "O 0.905 -0.356 0.468", "Si 0.391 -2.261 -0.080", "O -0.923 -1.940 0.899", "O 1.864 -2.619 0.565", "O 0.290 -1.760 -1.634", "F -0.058 -3.838 -0.390", "O -0.859 1.866 2.613", "O -2.273 0.246 1.164", "O 0.938 -0.182 3.014", "O -2.101 1.530 -1.082", "H -1.171 0.358 -3.995", "H 2.215 -1.172 -4.015", "H 3.546 0.964 0.153", "H -0.580 2.198 -0.362", "H -1.517 -2.697 1.031", "H 2.066 -3.567 0.582", "H 0.952 -0.313 1.498", "H -1.280 2.546 3.163", "H -1.906 0.985 -1.878", "H -0.396 2.333 1.887", "H -1.722 -0.607 1.070", "H -1.778 0.870 1.799", "H -2.277 0.709 0.257", "H 1.799 0.090 3.370", "H -2.831 2.123 -1.322", "H 0.342 0.591 3.138"], "saddle 3": ["O -1.226 0.350 -3.566", "Si -0.731 -0.317 -2.175", "O 0.029 -1.755 -2.413", "O -2.055 -0.475 -1.240", "Si -2.399 -0.083 0.312", "O -3.930 0.421 0.489", "O -2.267 -1.353 1.310", "O -1.287 1.093 0.657", "Si 0.751 1.482 -0.073", "O 1.115 0.712 1.346", "O 0.209 3.024 -0.035", "O 0.347 0.560 -1.350", "F 2.326 1.770 -0.540", "O 3.651 -0.775 -0.700", "O 1.749 -2.484 -0.549", "O 0.422 -1.907 1.584", "O -1.560 2.341 2.924", "H -0.622 0.412 -4.322", "H -0.372 -2.448 -2.960", "H -4.264 1.154 -0.051", "H -1.353 -1.691 1.470", "H 2.051 0.756 1.597", "H 0.870 3.700 -0.251", "H 4.187 -0.902 -1.499", "H 3.326 0.144 -0.749", "H 2.513 -1.792 -0.614", "H -1.401 1.581 1.537", "H 1.108 -2.283 -1.295", "H 1.240 -2.317 0.325", "H 0.699 -2.358 2.397", "H 0.700 -0.962 1.677", "H -2.469 2.645 3.080", "H -1.360 1.759 3.675"], "the products' complex": ["O -1.204 -3.840 -1.661", "Si -0.632 -2.364 -1.298", "O -0.056 -1.644 -2.633", "O -1.897 -1.563 -0.656", "Si -2.484 -0.179 -0.042", "O -2.393 1.055 -1.128", "O -4.044 -0.394 0.354", "O -1.567 0.274 1.224", "Si 1.281 -1.770 1.106", "O 0.276 -1.402 2.320", "O 2.154 -0.510 0.568", "O 0.547 -2.439 -0.168", "F 2.270 -2.880 1.705", "O -0.072 2.303 -1.313", "O 2.460 1.619 2.150", "O 1.580 0.448 -1.914", "O 0.026 2.441 1.250", "H -0.642 -4.466 -2.141", "H 0.561 -0.882 -2.505", "H -2.969 1.060 -1.910", "H -4.369 -1.271 0.611", "H -0.473 -0.803 2.081", "H 2.532 1.423 3.098", "H 1.933 0.123 -1.047", "H 0.621 1.593 -1.593", "H 2.336 0.258 1.177", "H 0.050 2.457 -0.308", "H 3.215 2.197 1.948", "H -0.976 1.869 -1.382", "H -1.052 1.124 1.252", "H 2.347 0.685 -2.458", "H -0.265 3.264 1.673", "H 0.908 2.214 1.641"]}, "run_times": ["search by a learned potential (OrbMol-v2) plus a model of solvation (33 atoms): 720 s on 32 vCPUs (AMD EPYC).", "convergence of saddles, with the descents to their ends, by B3LYP-D4 in C-PCM water, in PySCF, 6 runs (33 atoms): 697 to 1,743 s each on 16 vCPUs (AMD EPYC, Intel Xeon).", "relaxation of the lowest candidates by B3LYP-D4 in C-PCM water, in PySCF, 4 runs (33 atoms): 690 to 885 s each on 16 vCPUs (AMD EPYC, Intel Xeon).", "vibrations by B3LYP-D4 in C-PCM water, in PySCF, 7 runs (33 atoms): 1,122 to 1,815 s each on 32 vCPUs (AMD EPYC, Intel Xeon).", "def2-TZVPD single points in PySCF, in four functionals in SMD water, and in ωB97M-V also in C-PCM and a vacuum, 10 runs (33 atoms): 1,160 to 1,542 s each on 8 vCPUs (AMD EPYC, Intel Xeon).", "search by a learned potential (OrbMol-v2) plus a model of solvation, 3 runs (15 to 20 atoms): 208 to 392 s each on 16 vCPUs (AMD EPYC).", "relaxation of the lowest candidates by B3LYP-D4 in C-PCM water, in PySCF, 2 runs (18 to 20 atoms): 307 to 532 s each on 8 vCPUs (AMD EPYC).", "vibrations by B3LYP-D4 in C-PCM water, in PySCF, 2 runs (18 to 20 atoms): 347 to 514 s each on 16 vCPUs (AMD EPYC).", "relaxation of the lowest candidates by B3LYP-D4 in C-PCM water, in PySCF, 2 runs (2 to 15 atoms): 12 to 165 s each on 4 vCPUs (AMD EPYC, Intel Xeon).", "vibrations by B3LYP-D4 in C-PCM water, in PySCF, 2 runs (2 to 15 atoms): 7 to 311 s each on 4 vCPUs (AMD EPYC).", "search by a learned potential (OrbMol-v2) plus a model of solvation (2 atoms): 11 s on 4 vCPUs (AMD EPYC).", "def2-TZVPD single points in PySCF, in four functionals in SMD water, and in ωB97M-V also in C-PCM and a vacuum, 4 runs (2 to 20 atoms): 11 to 915 s each on 4 vCPUs (AMD EPYC, Intel Xeon)."]}